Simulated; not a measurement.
{"formula": "NaHF2", "space_group": "R-3m", "property": "lattice thermal conductivity", "of": {"temperature_K": 600}, "method": {"name": "the phonons' Boltzmann equation with three-phonon, four-phonon and isotope scattering, and wave-like tunnelling between branches, on forces from r²SCAN", "program": "The DFT code, phono3py 4.13 and FourPhonon 1.3, with our own scripts for the force constants", "known_error": "In our tests near 300 K, some in PBEsol, crystals that were too anharmonic for this method or had imaginary modes came out at 0.3 to 4 times the measured value."}, "notes": ["Wavevectors q are in the reciprocal axes of the conventional cell.", "The remaining notes are on the crystal's structure and ground state.", "The gap of a halide in r²SCAN is typically 25 to 35% too narrow, by our tests."], "caution": "Some of these results are doubtful; see the notes after them.", "values": {"conductivity_W_per_m_K": null}, "structure": {"cell": {"a": 3.427, "c": 13.712}, "sites": [["Na", "3a", 0, 0, 0], ["H", "3b", 0, 0, 0.5], ["F", "6c", 0, 0, 0.4172]], "relaxed_in": "r²SCAN", "starting_structure": "a measured one, of the deuterated compound, from the Crystallography Open Database"}, "ground_state": {"method": "r²SCAN", "program": "dft", "energy_above_hull_meV_per_atom": 0, "magnetic_order": "none"}, "notes_on_the_results": {"notes": ["The conductivity isn't settled, since in displacements as large as thermal motion's at 600 K the cubic forces are 37.3% of the harmonic ones, and we trust force constants of the lattice at rest only up to 30%. The fitted force constants give no imaginary phonon.", "The calculation gives its phonons a mean width of 21.1% of their frequencies, counting none as over 100%, which is too wide for the method, whose limit is 8%. That width may be the method's error, since the crystal has stiff bonds, with phonons up to 2145 cm⁻¹, and where such bonds swing, as in a molecular ion, this method can overstate four-phonon scattering. Without four-phonon scattering, whose calculated rates are unsure once they are so high, the mean width would be 2.3%. The solution itself came to 1.62 W/(m K), as a mean over directions. That and the figures below may be far off, and count as no values. In our tests, crystals that were too anharmonic mostly came out at 0.4 to 0.9 times their measured conductivities, but CuI at 4 times. The force constants were fitted to the forces in 108 randomly displaced supercells, with Born charges found by perturbation theory with r²SCAN.", "By direction, the solution came to 1.49 W/(m K) in the plane of a and b, and 1.86 along c.", "The heat capacity is 2.98 MJ/(m³ K). In displacements as large as classical thermal motion's, the cubic forces are 37% of the harmonic ones. The strongest bonds set that figure, which says little of a loosely held atom. Over all the modes, most of which carry little heat, the phonons' widths are on average 21.1% of their frequencies, and would be 2.3% without four-phonon scattering. Four-phonon collisions make 66% of the scattering of those that carry the heat.", "Half of the heat is carried by phonons below 92 cm⁻¹, and nine tenths below 174, in a spectrum that reaches 2145 and whose widest gap runs from 670 to 1204. Half is carried by free paths of over 2.2 nm, in modes that hold 5.1% of the heat capacity. Half is carried by phonons that are faster than 2.7 km/s, and half by those that live longer than 0.78 ps. These medians follow whichever modes still carry the heat, so more scattering can raise them.", "By frequency, in steps of 50 cm⁻¹ from zero, the shares of the heat are 18, 40, 29, 6, 2 and 3%, with 3% above 300. By branch, counted from the lowest at each wavevector, the first 6 carry 28, 44, 17, 2, 3 and 1%, and the other 6 together 6%.", "These are the 8 modes with the largest shares of the heat on this mesh of 4,335 wavevectors, each with its number of equivalent wavevectors, its frequency, speed and lifetime, and their joint share: branch 2 at q = (1/17, 1/17, 1/5), ×12, 32 cm⁻¹, 3.0 km/s, 4.4 ps, 1.1%; branch 1 at q = (1/17, 2/17, 1/5), ×12, 36 cm⁻¹, 3.2 km/s, 3.8 ps, 1.0%; branch 1 at q = (2/17, 1/17, 1/5), ×12, 39 cm⁻¹, 3.4 km/s, 2.5 ps, 0.7%; branch 3 at q = (1/17, 0, 1/5), ×6, 40 cm⁻¹, 5.6 km/s, 1.3 ps, 0.7%; branch 2 at q = (1/17, 0, 0), ×6, 17 cm⁻¹, 2.5 km/s, 5.1 ps, 0.7%; branch 2 at q = (2/17, 0, 1/5), ×6, 35 cm⁻¹, 3.9 km/s, 3.4 ps, 0.7%; branch 1 at q = (0, 2/17, 1/5), ×6, 31 cm⁻¹, 3.8 km/s, 3.3 ps, 0.6%; branch 3 at q = (1/17, 0, 0), ×6, 31 cm⁻¹, 4.7 km/s, 1.2 ps, 0.6%. The modes nearest Γ also stand for the longer waves that the mesh misses, so their shares, and those of the lowest frequencies, depend on the mesh. The four-phonon rates are sampled at random, so the lifetime and share of a mode that is scattered mostly that way can be far off.", "It would be the same with one isotope of each element, and 2% lower by relaxation times, which treat every collision as resisting the flow. Tunnelling between modes gives 30% of it, or 0.48 W/(m K), which is left out of the shares of the heat above. In grains of 100 nm, whose walls scatter every phonon, it is 1.58 W/(m K), or 98% as much. That includes 0.48 W/(m K) of tunnelling, which was calculated again with the walls' scattering added to the modes' widths. Of the heat in those grains, tunnelling aside, half is carried below 93 cm⁻¹ and nine tenths below 176, and the lowest three branches carry 88%. With tunnelling, the conductivity within such a grain is 1.46 W/(m K) along a, 1.46 along b and 1.82 along c. Tunnelling isn't calculated again for the mean value with one isotope of each element, but is held at 0.48 W/(m K). No value is given without four-phonon scattering, since it came out over three times as high or unphysical, as can happen where a mode has almost no three-phonon decay on the mesh.", "By the fitted force constants, the lowest optical mode at Γ is 163 cm⁻¹, moving the atoms mostly perpendicular to c, with 100% of its kinetic energy on F; and the lowest mode of the waves that double the cell, at q = (0, 0, 3/2), is 32 cm⁻¹, moving the atoms mostly perpendicular to c, with 63% of its kinetic energy on F and 37% on Na. Under 40 cm⁻¹ the fit can be off by tens of cm⁻¹, and can hide a weak instability. A mode can be low because its atoms are heavy, so these shares needn't show which atom is held most loosely.", "At 600 K its phonons are strongly damped. Heat then also shifts their frequencies, which is left out, and can change the value by a third or more. The widths and the four-phonon share may be too high, and the conductivity too low, since the crystal has stiff bonds, with phonons up to 2145 cm⁻¹, and where such bonds swing, as in a molecular ion, this method can overstate four-phonon scattering. Hydrogen's zero-point motion is large, and its effect on the force constants is left out. In our test, r²SCAN gave LiH 1.5 times its measured conductivity, and NaH 3 times a pressed pellet's.", "A separate calculation of its harmonic spectrum, by frozen waves, found no imaginary mode at its own wavevectors."]}, "run_times": {"this_property": ["Drawing of randomly displaced supercells: 1 s on 4 vCPUs (AMD EPYC).", "r²SCAN single point, 112 runs: from 4 s (16 atoms, 2×2×2 k-mesh) to 14 s (32 atoms, 18 k-points) on 4 vCPUs (AMD EPYC), summing to 14 min.", "r²SCAN DFPT permittivity and Born charges with their ground state (4 atoms, 196 k-points, further k-points of its own for the field's response): 6 s on 4 vCPUs (AMD EPYC).", "phono3py and FourPhonon, phonon Boltzmann transport with three-phonon scattering and randomly sampled four-phonon processes, after a fit of force constants to given forces (4 atoms, 4,335 three-phonon q-points): 4.2 min on 16 vCPUs (AMD EPYC).", "Together these used 2.0 vCPU-hours."]}}